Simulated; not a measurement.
{"material": "amorphous SiO₂/largely crystalline HfO₂ with an oxide layer of 75% In and 25% Ca", "family": "dipole layers between amorphous silica and largely crystalline hafnia", "design": {"dopant": "Ca", "codopant": "In", "share": 75}, "added_cations_1e14_per_cm2": {"Ca": 1.81, "In": 5.44}, "method": "Learned potentials made this structure. NEP89 quenched the two films, and PET-MAD relaxed them, and then, with every mass set to 25 u, melted the middle of the stack at 5000 K, held it at 3200 K for 4.5 ps, cooled it to 1400 K in 9 ps and then to 100 K, and relaxed it. r²SCAN at 500 eV (PAW, Γ point, dipole correction) then relaxed it for up to 12 steps, towards 0.12 eV/Å. Atoms tagged 0 stayed where the potentials put them, and those tagged 2 moved as one body. The undoped stacks' and crystalline oxides' values were calculated beforehand in the DFT code, with the same PAW files. A threshold shift is the vacuum step of a blank, which is the same stack with a layer of HfO₂, less this stack's.", "check_against_measurements": "This method missed its check: for six elements, differences between mean shifts were 0.32 V off, where 0.25 was allowed and predicting no change gives 0.44. That supports a large change's direction, and not its size. The other quantities are unchecked. No measured shift was compared for Ca. No measured shift was compared for In.", "limits": "There is no silicon channel, gate metal or fixed charge, and the layer was put at the interface by hand. The potentials have no explicit long-range electrostatics. PET-MAD's energies favour large dipoles more than r²SCAN's do, so it probably exaggerates differences between layers. The slab's free faces can set its gap. The melt's height is fixed by an assumed volume for each oxide, which the added thickness mostly repeats.", "note": "This is one small glass. Its step scatters from glass to glass by 0.6 to 1.2 V, depending on the layer, so only the mean of many is a prediction. A state's shares are as the DFT code divides it among the atoms, and another division would give other shares.", "zero_of_the_shifts": "The blank only adds HfO₂ to HfO₂, which should shift nothing, yet its vacuum step lies 0.26 ± 0.05 V from that of the stack with no layer, for an unknown cause. So the zero of these shifts is unsure by about that much, and those from the blank were mostly more negative than the measured ones.", "threshold_shift_of_all_cells_V": {"mean": -0.485, "standard_error": 0.079, "cells": 127, "mean_from_the_stack_with_no_layer": -0.219}, "r2SCAN": {"vacuum_step_hafnia_less_silica_eV": -2.364, "slab_gap_eV": 3.059, "highest_filled_state_shares": {"O": 0.94, "Si": 0.04, "Hf": 0.0, "In": 0.01, "Ca": 0.0}, "lowest_empty_state_shares": {"O": 0.46, "Si": 0.0, "Hf": 0.47, "In": 0.06, "Ca": 0.0}, "threshold_shift_V": 0.542, "largest_force_left_eV_per_angstrom": 0.054, "dopants": {"Ca": {"effective_coordination_number": 4.85, "oxygen_bond_angstrom": 2.348, "share_of_its_oxygens_on_Si": 0.3, "share_of_its_oxygens_on_Hf": 0.7}, "In": {"effective_coordination_number": 4.72, "oxygen_bond_angstrom": 2.127, "share_of_its_oxygens_on_Si": 0.24, "share_of_its_oxygens_on_Hf": 0.76}}, "Si_O_Si_bridges": 43, "oxygens_on_one_Si": 10, "O_O_bonds": 0}, "structure_from_the_learned_potentials": {"cell_angstrom": [10.5, 10.5, 29.0], "elements": "O O Si O O O O O O Si Si Si Si O O Si O Si O O O Si Si O O Si O O Si O O O O Si O Si Si O O Si O O O O O O O O Si O O O Si O O O O Si Si Si Si O Si Si O O O O O Si O O Hf O O Hf O Hf Hf O O O Hf Hf O O Hf O Hf O Hf O O O Hf O Hf O O O O O Hf O O O O O O O O O O O O O O O O Hf O O Hf Hf O O O Hf O O Hf Hf O O O Hf O O Hf Hf O Hf Hf Hf In O In O O O O In O Ca O O In In Ca O In O O", "tags": "1100100101001000111011101110101010011110011010010110010101100001001110102121212121212111222222121111122122221112111121111112112222112222122121221111111111111111111", "positions_angstrom": [[1.064, 5.093, 11.206], [4.299, 8.679, 9.946], [0.344, 5.976, 6.283], [9.718, 9.804, 5.471], [5.349, 2.807, 10.644], [4.152, 6.838, 7.969], [7.251, 0.693, 5.355], [0.231, 1.961, 15.993], [0.529, 8.757, 7.59], [8.452, 6.79, 15.571], [0.458, 9.596, 8.962], [3.5, 6.407, 6.542], [5.616, 4.211, 14.158], [6.832, 5.11, 6.833], [0.654, 3.058, 8.014], [5.507, 4.121, 6.701], [7.155, 10.268, 9.819], [8.389, 5.114, 13.058], [5.775, 5.444, 10.221], [6.113, 8.684, 7.975], [1.851, 1.625, 10.463], [4.921, 4.1, 9.767], [7.209, 6.177, 10.374], [4.323, 5.068, 6.086], [7.285, 7.77, 10.215], [2.869, 8.442, 10.743], [4.926, 5.559, 14.669], [5.189, 3.599, 8.209], [0.711, 2.085, 9.361], [5.562, 2.706, 5.829], [7.924, 5.941, 11.786], [8.28, 10.356, 7.559], [3.1, 8.655, 12.326], [6.818, 10.139, 8.242], [4.544, 0.043, 5.439], [2.07, 1.574, 12.103], [5.046, 2.147, 12.1], [7.115, 4.35, 13.616], [9.597, 9.196, 9.812], [5.759, 1.071, 5.992], [3.595, 9.379, 7.59], [4.742, 3.383, 13.122], [8.108, 5.512, 9.239], [9.48, 6.137, 7.212], [3.646, 1.336, 12.198], [8.721, 3.647, 7.563], [3.735, 7.748, 5.58], [1.663, 9.327, 10.05], [0.486, 8.895, 5.956], [10.232, 2.886, 10.429], [8.945, 6.184, 14.157], [1.92, 6.02, 6.76], [4.563, 8.34, 8.394], [8.285, 9.339, 12.106], [1.916, 9.595, 5.511], [3.386, 4.484, 10.129], [0.292, 7.362, 5.386], [2.636, 5.589, 11.115], [8.116, 9.143, 10.519], [8.717, 0.44, 6.087], [3.476, 9.358, 5.961], [0.119, 4.393, 5.804], [10.071, 3.192, 6.798], [0.301, 3.779, 11.697], [9.642, 1.796, 6.086], [0.574, 0.648, 8.586], [2.44, 6.953, 10.282], [1.419, 0.596, 13.28], [6.23, 1.234, 12.585], [8.234, 5.179, 7.7], [7.171, 6.187, 16.322], [5.866, 0.78, 7.589], [6.628, 5.845, 22.118], [5.072, 9.182, 17.657], [4.88, 6.958, 21.827], [1.741, 0.8, 15.364], [6.627, 4.472, 23.59], [4.797, 10.166, 19.452], [1.381, 3.181, 23.218], [7.923, 4.991, 18.82], [3.13, 4.472, 23.589], [3.197, 8.796, 19.26], [8.38, 8.432, 23.214], [1.105, 7.179, 15.879], [1.382, 9.687, 21.631], [10.116, 0.579, 19.964], [6.874, 9.174, 16.572], [0.014, 3.036, 19.325], [3.128, 5.845, 22.115], [3.129, 9.722, 23.59], [10.13, 0.598, 22.114], [10.129, 4.475, 23.591], [3.13, 2.031, 23.645], [6.63, 7.281, 23.643], [1.524, 7.824, 19.797], [1.381, 4.436, 21.634], [8.369, 3.219, 19.675], [1.287, 5.499, 14.862], [3.162, 7.435, 15.819], [10.422, 5.912, 19.967], [7.739, 2.55, 17.92], [8.378, 4.436, 21.635], [8.38, 3.181, 23.217], [1.384, 4.854, 17.401], [10.13, 2.033, 23.642], [3.129, 7.281, 23.64], [4.88, 1.71, 21.827], [10.13, 7.284, 23.642], [1.396, 2.975, 12.591], [8.652, 3.762, 15.869], [7.546, 8.226, 18.442], [8.378, 9.686, 21.63], [10.063, 8.429, 19.547], [6.7, 0.074, 19.987], [2.694, 6.075, 19.97], [3.093, 0.637, 20.102], [8.379, 6.961, 21.826], [8.7, 0.474, 14.354], [6.609, 2.871, 20.367], [6.974, 4.299, 17.057], [2.686, 3.037, 19.365], [1.786, 0.263, 17.614], [3.06, 9.02, 17.14], [6.629, 0.596, 22.117], [8.37, 10.399, 17.454], [2.983, 2.427, 15.714], [10.129, 9.724, 23.583], [1.381, 8.431, 23.214], [4.879, 9.683, 21.633], [1.381, 1.713, 21.827], [8.543, 9.816, 19.357], [1.395, 1.375, 19.229], [4.88, 4.434, 21.632], [6.63, 2.031, 23.643], [6.63, 9.722, 23.589], [4.88, 8.429, 23.216], [1.485, 7.707, 17.785], [8.379, 1.712, 21.826], [3.129, 0.596, 22.118], [1.398, 4.585, 19.339], [1.379, 6.961, 21.825], [4.741, 1.575, 16.308], [10.129, 5.847, 22.118], [4.88, 3.18, 23.216], [0.185, 4.047, 15.806], [1.065, 9.145, 15.33], [4.171, 7.406, 13.722], [5.778, 8.655, 14.558], [9.714, 6.563, 16.63], [6.406, 0.52, 15.844], [8.341, 8.38, 15.408], [9.005, 6.768, 18.66], [3.603, 10.447, 15.76], [10.115, 9.598, 13.464], [4.783, 1.351, 18.275], [9.573, 4.095, 12.702], [8.576, 1.566, 16.071], [6.919, 10.148, 13.574], [3.404, 4.808, 16.192], [5.782, 3.263, 15.535], [4.772, 3.165, 19.586], [3.403, 5.863, 12.484], [5.104, 4.254, 17.848]]}, "structure_after_r2SCAN": {"cell_angstrom": [10.5, 10.5, 29.0], "elements": "O O Si O O O O O O Si Si Si Si O O Si O Si O O O Si Si O O Si O O Si O O O O Si O Si Si O O Si O O O O O O O O Si O O O Si O O O O Si Si Si Si O Si Si O O O O O Si O O Hf O O Hf O Hf Hf O O O Hf Hf O O Hf O Hf O Hf O O O Hf O Hf O O O O O Hf O O O O O O O O O O O O O O O O Hf O O Hf Hf O O O Hf O O Hf Hf O O O Hf O O Hf Hf O Hf Hf Hf In O In O O O O In O Ca O O In In Ca O In O O", "tags": "1100100101001000111011101110101010011110011010010110010101100001001110102121212121212111222222121111122122221112111121111112112222112222122121221111111111111111111", "positions_angstrom": [[1.032, 5.034, 11.141], [4.283, 8.656, 9.95], [0.344, 5.976, 6.283], [9.718, 9.804, 5.471], [5.297, 2.706, 10.547], [4.152, 6.838, 7.969], [7.251, 0.693, 5.355], [0.163, 1.882, 15.805], [0.529, 8.757, 7.59], [8.409, 6.693, 15.419], [0.458, 9.596, 8.962], [3.5, 6.407, 6.542], [5.593, 4.084, 13.941], [6.832, 5.11, 6.833], [0.654, 3.058, 8.014], [5.507, 4.121, 6.701], [7.149, 10.238, 9.821], [8.384, 4.966, 12.932], [5.779, 5.365, 10.274], [6.113, 8.684, 7.975], [1.96, 1.68, 10.349], [4.903, 4.059, 9.751], [7.206, 6.12, 10.348], [4.323, 5.068, 6.086], [7.241, 7.708, 10.145], [2.846, 8.415, 10.72], [4.994, 5.449, 14.516], [5.189, 3.599, 8.209], [0.74, 2.079, 9.324], [5.562, 2.706, 5.829], [8.022, 5.9, 11.707], [8.28, 10.356, 7.559], [3.065, 8.592, 12.303], [6.818, 10.139, 8.242], [4.544, 0.043, 5.439], [2.098, 1.511, 11.982], [5.009, 2.037, 11.986], [7.065, 4.174, 13.322], [9.591, 9.165, 9.792], [5.759, 1.071, 5.992], [3.595, 9.379, 7.59], [4.627, 3.297, 12.96], [8.113, 5.454, 9.238], [9.48, 6.137, 7.212], [3.652, 1.163, 12.119], [8.721, 3.647, 7.563], [3.735, 7.748, 5.58], [1.645, 9.334, 10.068], [0.486, 8.895, 5.956], [10.244, 2.775, 10.438], [8.896, 6.015, 14.055], [1.92, 6.02, 6.76], [4.563, 8.34, 8.394], [8.24, 9.185, 12.039], [1.916, 9.595, 5.511], [3.368, 4.467, 10.066], [0.292, 7.362, 5.386], [2.596, 5.551, 11.042], [8.094, 9.064, 10.451], [8.717, 0.44, 6.087], [3.476, 9.358, 5.961], [0.119, 4.393, 5.804], [10.071, 3.192, 6.798], [0.338, 3.696, 11.663], [9.642, 1.796, 6.086], [0.574, 0.648, 8.586], [2.389, 6.936, 10.246], [1.358, 0.52, 13.08], [6.222, 1.193, 12.52], [8.234, 5.179, 7.7], [7.108, 6.151, 16.18], [5.866, 0.78, 7.589], [6.514, 5.665, 21.814], [4.974, 9.034, 17.395], [4.765, 6.779, 21.523], [1.659, 0.704, 15.163], [6.512, 4.292, 23.286], [4.694, 10.026, 19.156], [1.266, 3.002, 22.914], [7.761, 4.849, 18.609], [3.016, 4.293, 23.285], [3.092, 8.652, 18.982], [8.265, 8.252, 22.91], [1.01, 7.051, 15.606], [1.268, 9.507, 21.327], [10.008, 0.428, 19.672], [6.777, 8.99, 16.318], [-0.108, 2.894, 19.043], [3.014, 5.665, 21.811], [3.014, 9.542, 23.286], [10.015, 0.419, 21.81], [10.015, 4.295, 23.286], [3.015, 1.852, 23.34], [6.515, 7.102, 23.339], [1.424, 7.681, 19.504], [1.266, 4.256, 21.33], [8.241, 3.055, 19.397], [1.192, 5.395, 14.562], [3.083, 7.258, 15.589], [10.31, 5.738, 19.68], [7.58, 2.433, 17.646], [8.263, 4.257, 21.331], [8.265, 3.001, 22.913], [1.312, 4.707, 17.084], [10.015, 1.854, 23.338], [3.014, 7.101, 23.336], [4.765, 1.53, 21.523], [10.015, 7.104, 23.338], [1.48, 2.924, 12.531], [8.541, 3.67, 15.646], [7.424, 8.084, 18.212], [8.263, 9.506, 21.326], [9.958, 8.27, 19.29], [6.591, -0.079, 19.708], [2.582, 5.911, 19.671], [2.981, 0.488, 19.802], [8.264, 6.781, 21.522], [8.728, 0.396, 14.147], [6.485, 2.69, 20.104], [6.856, 4.217, 16.804], [2.575, 2.893, 19.072], [1.691, 0.121, 17.344], [2.966, 8.87, 16.862], [6.514, 0.416, 21.813], [8.273, 10.267, 17.203], [2.929, 2.288, 15.45], [10.014, 9.545, 23.279], [1.266, 8.252, 22.91], [4.764, 9.503, 21.329], [1.266, 1.533, 21.523], [8.439, 9.661, 19.074], [1.284, 1.24, 18.946], [4.766, 4.254, 21.328], [6.516, 1.852, 23.339], [6.515, 9.543, 23.285], [4.765, 8.249, 22.912], [1.389, 7.572, 17.514], [8.264, 1.532, 21.522], [3.014, 0.416, 21.814], [1.284, 4.434, 19.01], [1.264, 6.782, 21.521], [4.688, 1.42, 16.021], [10.014, 5.667, 21.814], [4.766, 3.001, 22.912], [0.069, 3.946, 15.474], [1.028, 9.021, 15.1], [4.166, 7.313, 13.605], [5.787, 8.516, 14.416], [9.667, 6.421, 16.46], [6.348, 0.361, 15.582], [8.353, 8.275, 15.218], [8.868, 6.614, 18.44], [3.525, 10.307, 15.511], [10.127, 9.514, 13.211], [4.696, 1.212, 17.987], [9.61, 3.957, 12.691], [8.502, 1.462, 15.859], [6.924, 10.072, 13.436], [3.289, 4.648, 15.834], [5.751, 3.104, 15.29], [4.666, 3.028, 19.27], [3.356, 5.794, 12.42], [4.981, 4.149, 17.559]]}, "run_times": ["melt and quench of 2 cells with the learned potential PET-MAD, 64 runs (163 atoms): 2,152 to 5,158 s each on 4 vCPUs (AMD EPYC, Intel Xeon).", "r²SCAN relaxation, 127 runs (163 atoms): 127 to 1,056 s each on 16 vCPUs (AMD EPYC, Intel Xeon).", "HSE06 single point, 4 runs (163 atoms): 449 to 488 s each on 16 vCPUs (AMD EPYC)."]}